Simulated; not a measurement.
{"formula": "Cs3TlV2Cl9", "space_group": "C2/m", "property": "relaxed structure and formation energy", "method": {"name": "r²SCAN+U+rVV10 (U = 1 eV on V)", "program": "our DFT code", "known_error": "On oxides and halides with a U in our tests, it missed measured formation enthalpies by 0.03 eV per atom and volumes by 2% on average. Its competing phases and elements may have used any of our builds. Put on one zero, their energies agreed within 0.13 meV per atom in nine of ten, but about one magnetic run in fifty ended in another state."}, "notes": ["A learned potential took the relaxation's first steps, and DFT finished it. No distortion of lower symmetry was looked for, except any that an order of spins or orbitals brings, so the crystal may be unstable against one.", "The values with spin–orbit coupling rest on a further run, with no atom moved and the spins started along c. All the others leave it out. In our tests on six compounds, our DFT code and VASP differed by 0.01 eV per atom on average in the coupling's effect on the formation energy.", "The hull is built from a list of measured and predicted phases of these elements, in the same method. Most of those were relaxed by a learned potential and then loosely by DFT, which in a few left the potential's cell as it was.", "The energies of the metals with a U, and of O₂, F₂ and Cl₂, each have a shift that is fitted to measured formation enthalpies.", "A label such as Cs1 counts that element's sites, in the structure's order.", "The formation energy is relative to bcc Cs, hcp Tl, V's fitted energy and Cl₂'s fitted energy.", "Our list of phases has no other structure of this formula, so none was compared.", "Its gap is called direct or indirect in the zone of the magnetic cell, which is twice as large as the crystal's primitive cell and folds its bands.", "In our tests on five chlorides and bromides, the gap in r²SCAN with a U was up to 1.5 eV too narrow.", "r²SCAN+U+rVV10 can choose the wrong magnetic order, or give one to a crystal that really has none.", "With a U, an order of the d orbitals can distort a crystal far more than it really does."], "caution": "Some of these results are doubtful; see the notes after them.", "structure": {"cell": {"a": 12.593, "b": 7.352, "c": 9.339, "beta": 90.4}, "sites": [["Cs", "2a", 0, 0, 0], ["Cs", "4i", 0.3321, 0, 0.3369], ["Tl", "2c", 0, 0, 0.5], ["V", "4i", 0.3355, 0, 0.852], ["Cl", "2b", 0, 0.5, 0], ["Cl", "4e", 0.25, 0.25, 0], ["Cl", "4i", 0.1813, 0, 0.7044], ["Cl", "8j", 0.0889, 0.2703, 0.297]], "relaxed_in": "r²SCAN+U+rVV10 (U = 1 eV on V)", "before_relaxation": {"source": "a calculated one from the Alexandria database", "space_group": "P-3m1", "cell": {"a": 7.416, "c": 9.562}, "sites": [["Cs", "1a", 0, 0, 0], ["Cs", "2d", "1/3", "2/3", 0.3225], ["Tl", "1b", 0, 0, 0.5], ["V", "2d", "1/3", "2/3", 0.8517], ["Cl", "3e", 0.5, 0, 0], ["Cl", "6i", 0.1817, 0.8183, 0.7073]]}}, "values": {"formation_energy_eV_per_atom": -1.821, "energy_above_hull_meV_per_atom": 49, "band_gap_eV": 0.21, "gap_is_direct": true, "least_direct_gap_eV": 0.21, "density_g_per_cm3": 3.93, "volume_Å3_per_atom": 28.82, "magnetic_order": "antiferromagnetic", "kind_of_order_is_decided_in_this_method": true, "net_moment_μB_per_formula_unit": 0.0, "formation_energy_with_spin_orbit_eV_per_atom": -1.809, "band_gap_with_spin_orbit_eV": 0.21, "dimensions_of_bonding": 3, "is_polar": false, "nearest_neighbours_Å": {"V–Cl": 2.37, "Tl–Cl": 2.97, "Cs–Cl": 3.59}, "neighbours": {"Cs1": "12 Cl (6 at 3.59, 4 at 3.65 and 2 at 3.68 Å) [CsCl₁₂ cuboctahedron]", "Cs2": "12 Cl at 3.67 to 3.93 Å [CsCl₁₂ cuboctahedron]", "Tl": "6 Cl at 2.97 Å [TlCl₆ octahedron, angles 83 to 97°]", "V": "6 Cl at 2.37 to 2.54 Å [VCl₆ octahedron]", "Cl1 and Cl2": "2 V at 2.48 to 2.54 Å (180° apart) and 4 Cs at 3.65 to 3.80 Å", "Cl3 and Cl4": "1 V at 2.37 to 2.39 Å, 1 Tl at 2.97 Å (V–Cl–Tl 175 to 176°) and 4 Cs at 3.59 to 3.93 Å"}, "lowest_mixture_of_other_formulas": [{"formula": "CsVCl3", "space_group": "P6_3/mmc", "share_of_atoms": 0.333, "formation_energy_eV_per_atom": -1.98, "structure_is_from": "the Materials Project"}, {"formula": "Cs3V2Cl9", "space_group": "P6_3/mmc", "share_of_atoms": 0.311, "formation_energy_eV_per_atom": -1.935, "structure_is_from": "the Materials Project"}, {"formula": "Cs3VCl6", "space_group": "C2/c", "share_of_atoms": 0.222, "formation_energy_eV_per_atom": -2.041, "structure_is_by_analogy": true}, {"formula": "TlCl", "space_group": "Pm-3m", "share_of_atoms": 0.133, "formation_energy_eV_per_atom": -1.158, "structure_is_from": "the Materials Project"}], "energy_above_that_mixture_meV_per_atom": 49}, "notes_on_the_results": {"notes": ["The crystal's relaxation began in space group P-3m1 with 15 atoms in the primitive cell, and didn't keep that symmetry.", "Through its 6 Cl, Tl shares corners with 6 V. Through its 6 Cl, V shares corners with 3 Tl and 3 V (V–Cl–V 180°). That count leaves out Cs.", "Occupations of the d shells' natural orbitals, out of 1 for each spin, with U = 1 eV on V: V, majority 0.99 × 2, 0.57, 0.22, 0.21 and minority 0.17 × 2, 0.06, 0.05 × 2.", "The electrons with a U may settle in several states, and this is the lowest that a search found in this cell. The orbitals with a U have less symmetry than the starting structure, and the atoms were free to follow.", "Spin–orbit coupling changes the gap by at most a third, and on average narrows the direct gaps by under a third of the least one, so the bands are taken not to be inverted by it."]}, "run_times": {"relaxation_and_ground_state": ["The learned potential PET-OMat, first guess at the structure, which DFT may not use (15 atoms): 11 s on 4 vCPUs (AMD EPYC).", "Our DFT code, r²SCAN+U+rVV10 single point, 4 runs (15 atoms): from 26 s (100 k-points, light settings) to 30 s (48 k-points, spin-polarised, light settings) on 4 vCPUs (Intel Xeon), summing to 1.9 min.", "Our DFT code, r²SCAN+U+rVV10 single point, 14 runs (spin-polarised, light settings): from 5 s (15 atoms, 100 k-points) to 58 s (30 atoms, 72 k-points) on 16 vCPUs, summing to 4.9 min.", "Our DFT code, r²SCAN+U+rVV10 search for the lowest filling of the orbitals, 2 runs (spin-polarised, light settings): 1.9 min (30 atoms, 4 k-points) and 16 min (15 atoms, 9 k-points) on 4 vCPUs (Intel Xeon).", "Our DFT code, r²SCAN+U+rVV10 relaxation, 4 runs (spin-polarised): from 15 s (15 atoms, 100 k-points, 7 steps) to 1.9 min (30 atoms, 144 k-points, 2 steps) on 16 vCPUs, summing to 3.4 min.", "Our DFT code, r²SCAN+U+rVV10 single point with band energies, 3 runs (30 atoms, spin-polarised): from 45 s (24 k-points, bands at 9 k-points) to 93 s (144 k-points, bands at 23 k-points) on 16 vCPUs, summing to 3.3 min.", "Our DFT code, r²SCAN+U+rVV10+SOC single point with band energies, 2 runs (30 atoms, 24 k-points): 37 s (bands at 9 k-points) and 2.8 min (with a search for the band edges over many further k-points) on 16 vCPUs.", "Together these used 5.3 vCPU-hours."]}}